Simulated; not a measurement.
{"formula": "EuNbF6", "space_group": "R-3m", "property": "Bader charges", "method": {"name": "r²SCAN, with Bader's analysis of the density", "program": "our DFT code", "known_error": "In our tests on over 100 crystals, our DFT code's and VASP's mean charges of an element differed by 0.01 e in the median, and by about 0.3 e at most, in perchlorates, where our DFT code's match a calculation with all the electrons."}, "notes": ["A Bader charge is not an oxidation state: in a salt it's usually smaller, and in an alloy it also counts how the atoms share the space.", "Our own script averages the atoms' charges, and gives any maximum of the density on a bond between two like atoms of a non-metal or metalloid to those atoms.", "The remaining notes are on the crystal's structure and ground state.", "r²SCAN can make the volume of a compound of divalent Eu 5% too small.", "r²SCAN puts europium's filled 4f states too high, so the real gap may be much wider than r²SCAN's.", "r²SCAN can choose the wrong magnetic order, or give one to a crystal that really has none."], "structure": {"cell": {"a": 6.3, "c": 14.579}, "sites": [["Eu", "3a", 0, 0, 0], ["Nb", "3b", 0, 0, 0.5], ["F", "18h", 0.1544, 0.8456, 0.5739]], "relaxed_in": "r²SCAN", "starting_structure": "a calculated one, made by putting other elements into a structure from the Materials Project or the Crystallography Open Database and relaxing it with the learned potential PET-OMat"}, "values": {"mean_charges_e": {"Eu": 1.88, "Nb": 2.66, "F": -0.76}, "mean_basin_volumes_Å3": {"Eu": 19.0, "Nb": 11.0, "F": 17.5}}, "ground_state": {"method": "r²SCAN", "program": "our DFT code", "energy_above_hull_meV_per_atom": 75, "magnetic_order": "ferromagnetic"}, "notes_on_the_results": {"notes": ["The basins leave out 19% of the cell, where the density is under 0.001 electrons per bohr³.", "The remaining notes are on the crystal's structure and ground state.", "The crystal's relaxation began in space group Fm-3m with 8 atoms in the primitive cell, and didn't keep that symmetry."]}, "run_times": {"this_property": ["Our DFT code, r²SCAN single point with Bader charges (8 atoms, 8×8×8 k-mesh, spin-polarised): 71 s on 4 vCPUs (Intel Xeon)."]}}